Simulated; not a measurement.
{"formula": "ScZr2Rh", "space_group": "P4mm", "property": "relaxed structure and formation energy", "method": {"name": "r²SCAN", "program": "dft", "known_error": "On alloys and other crystals with few anions or none in our tests, it missed measured formation enthalpies by 0.05 eV per atom and volumes by 1.5% on average. Its competing phases and elements may have used any of our builds. Put on one zero, their energies agreed within 0.13 meV per atom in nine of ten, but about one magnetic run in fifty ended in another state."}, "notes": ["A learned potential took the relaxation's first steps, and DFT finished it. No distortion of lower symmetry was looked for, except any that an order of spins or orbitals brings, so the crystal may be unstable against one.", "The hull is built from a list of measured and predicted phases of these elements, in the same method. Most of those were relaxed by a learned potential and then loosely by DFT, which in a few left the potential's cell as it was.", "In our tests the cohesive energies of 22 transition metals missed by 0.4 eV per atom on average, and a compound carries its elements' errors in proportion.", "The states at the Fermi level are averaged over about 0.1 eV.", "A label such as Zr1 counts that element's sites, in the structure's order.", "The formation energy is relative to hcp Sc (ferromagnetic in r²SCAN, unlike the real metal; the moments lower that metal by about 40 meV per Sc atom), ω-Zr (lower in r²SCAN than its usual form) and fcc Rh.", "Our list of phases has no other structure of this formula, so none was compared."], "caution": "Some of these results are doubtful; see the notes after them.", "values": {"formation_energy_eV_per_atom": -0.457, "energy_above_hull_meV_per_atom": 80, "cohesive_energy_eV_per_atom": 5.67, "band_gap_eV": 0.0, "states_at_fermi_level_per_eV_per_atom": 0.76, "unenhanced_sommerfeld_coefficient_mJ_per_K2_per_mol_of_atoms": 1.8, "density_g_per_cm3": 6.73, "volume_Å3_per_atom": 20.38, "magnetic_order": "ferromagnetic", "kind_of_order_is_decided_in_this_method": false, "net_moment_μB_per_formula_unit": 0.78, "dimensions_of_bonding": 3, "is_polar": true, "nearest_neighbours_Å": {"Sc–Rh": 2.8, "Zr–Rh": 2.83, "Zr–Zr": 3.13}, "neighbours": {"Sc": "4 Rh at 2.80 Å, 5 Zr (1 at 3.17 and 4 at 3.25 Å) and 4 Sc at 3.29 Å", "Zr1": "4 Rh at 2.83 Å, 8 Zr (4 at 3.13 and 4 at 3.29 Å) and 1 Sc at 3.17 Å", "Zr2": "8 Zr (4 at 3.13 and 4 at 3.29 Å) and 4 Sc at 3.25 Å", "Rh": "4 Sc at 2.80 Å, 4 Zr at 2.83 Å and 4 Rh at 3.29 Å"}, "lowest_mixture_of_other_formulas": [{"formula": "ScRh", "space_group": "Pm-3m", "share_of_atoms": 0.5, "formation_energy_eV_per_atom": -1.075, "structure_is_from": "the Materials Project"}, {"formula": "Zr", "share_of_atoms": 0.5}], "energy_above_that_mixture_meV_per_atom": 80}, "structure": {"cell": {"a": 3.289, "c": 7.536}, "sites": [["Sc", "1a", 0, 0, 0], ["Zr", "1a", 0, 0, 0.4212], ["Zr", "1b", 0.5, 0.5, 0.6985], ["Rh", "1b", 0.5, 0.5, 0.2078]], "relaxed_in": "r²SCAN", "before_relaxation": {"source": "a calculated one from the Alexandria database", "space_group": "P4mm", "cell": {"a": 3.309, "c": 7.463}, "sites": [["Sc", "1a", 0, 0, 0], ["Zr", "1a", 0, 0, 0.4272], ["Zr", "1b", 0.5, 0.5, 0.7044], ["Rh", "1b", 0.5, 0.5, 0.213]]}}, "notes_on_the_results": {"notes": ["The magnetic order is undecided, since the lowest states are too close to rank with confidence. DFT often gives a metal weak moments that the real one lacks, so this one's may not be real."]}, "run_times": {"relaxation_and_ground_state": ["The learned potential PET-MAD, first guess at the structure, which DFT may not use (4 atoms): 12 s on 4 vCPUs (AMD EPYC).", "r²SCAN single point, 10 runs: from 6 s (4 atoms, 384 k-points, light settings) to 51 s (8 atoms, 192 k-points, spin-polarised, light settings) on 4 vCPUs (AMD EPYC), summing to 3.4 min.", "r²SCAN single point, 2 runs (spin-polarised): 25 s (8 atoms, 1,200 k-points) and 75 s (16 atoms, 108 k-points, light settings) on 16 vCPUs (AMD EPYC).", "r²SCAN relaxation (4 atoms, 486 k-points, spin-polarised, 5 steps): 27 s on 4 vCPUs (AMD EPYC).", "r²SCAN relaxation (4 atoms, 2,400 k-points, spin-polarised, 5 steps): 27 s on 16 vCPUs (AMD EPYC).", "r²SCAN single point with band energies (4 atoms, 2,400 k-points, bands at 228 k-points, spin-polarised): 21 s on 16 vCPUs (Intel Xeon).", "Together these used 56 vCPU-minutes."]}}